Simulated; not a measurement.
{"formula": "Mn3FeSn2(PO4)6", "space_group": "P1", "property": "orbital make-up of the electronic states", "method": {"name": "r²SCAN+U (U = 1.7 eV on Mn and 2.5 eV on Fe), with Löwdin's projections of the states", "program": "our DFT code", "known_error": "In our tests on eleven compounds of Cr to Ni, VASP's U, which acts on other orbitals than our DFT code's, gave the d states 1 to 9 points more of the valence edge, in one made the lowest empty state another band's, and moved the d states' centre up by up to 0.4 eV and the anion's p down by up to 0.6 in the five where those were compared, while another choice of orbitals often changes a share by 10 to 60% of itself."}, "notes": ["Our DFT code projects the states on free atoms' orbitals, made orthogonal by Löwdin's method, and our own script averages over energy, so counts and shares are approximate.", "A shell's centre is the mean energy of the middle 80% of its filled states, over all its element's atoms, and its marks are the means around their 10% and 90% points. Its count includes its share of the bonds, so a formally empty shell has one too.", "Energies are from the valence-band top, and states are counted down to −12 eV, or −17 for Sn 5s. A shell may have gaps between its marks, so its centre is a mean and needn't be a level. Weight in a distant band can pull a mark far out, and the centre too.", "The U lowers the filled states of the shell that it acts on and raises the empty ones, so these figures depend on its size.", "The shares of the highest filled and the lowest empty state are means over any states that are degenerate with them. Those within 0.3 eV can differ, since a flatter band nearby can outweigh that state.", "The rest of the states lies in shells that aren't named, such as most elements' outer s, or in no orbital, as between the atoms. Most metals' empty p shells aren't projected on, so their neighbours' counts and shares take in part of that weight.", "These states are calculated without spin–orbit coupling, which would split Sn 5p.", "The remaining notes are on the crystal's structure and ground state.", "In our tests on oxides, the gap in r²SCAN with a U missed measured ones by 0.5 eV on average, and was about as often too wide as too narrow.", "r²SCAN+U can choose the wrong magnetic order, or give one to a crystal that really has none.", "With a U, an order of the d orbitals can distort a crystal far more than it really does."], "caution": "Some of these results are doubtful; see the notes after them.", "structure": {"cell": {"a": 8.388, "b": 8.443, "c": 8.511, "alpha": 61.75, "beta": 62.19, "gamma": 62.35}, "sites": [["Mn", "1a", 0, 0, 0], ["Mn", "1a", 0.1825, 0.2035, 0.182], ["Mn", "1a", 0.4858, 0.5003, 0.4937], ["Fe", "1a", 0.6892, 0.7024, 0.69], ["Sn", "1a", 0.3391, 0.3499, 0.3409], ["Sn", "1a", 0.8407, 0.8522, 0.8445], ["P", "1a", 0.093, 0.7931, 0.403], ["P", "1a", 0.2875, 0.6016, 0.8923], ["P", "1a", 0.4021, 0.1019, 0.7824], ["P", "1a", 0.59, 0.8986, 0.2962], ["P", "1a", 0.7836, 0.4106, 0.0893], ["P", "1a", 0.8837, 0.3063, 0.5938], ["O", "1a", 0.0286, 0.8166, 0.2541], ["O", "1a", 0.086, 0.2948, 0.4446], ["O", "1a", 0.0857, 0.7554, 0.91], ["O", "1a", 0.1598, 0.9466, 0.3666], ["O", "1a", 0.2512, 0.0368, 0.8075], ["O", "1a", 0.251, 0.5898, 0.424], ["O", "1a", 0.2764, 0.4541, 0.0954], ["O", "1a", 0.3206, 0.5218, 0.7523], ["O", "1a", 0.3723, 0.1625, 0.935], ["O", "1a", 0.4228, 0.2607, 0.5796], ["O", "1a", 0.4389, 0.0997, 0.2843], ["O", "1a", 0.4418, 0.6811, 0.8387], ["O", "1a", 0.5124, 0.7449, 0.3462], ["O", "1a", 0.5781, 0.4271, 0.235], ["O", "1a", 0.606, 0.9491, 0.7568], ["O", "1a", 0.6721, 0.8542, 0.4429], ["O", "1a", 0.7317, 0.3512, 0.517], ["O", "1a", 0.7362, 0.9147, 0.0938], ["O", "1a", 0.7595, 0.6153, 0.9346], ["O", "1a", 0.8328, 0.2576, 0.0176], ["O", "1a", 0.8366, 0.4562, 0.6717], ["O", "1a", 0.8991, 0.1033, 0.7422], ["O", "1a", 0.9247, 0.3894, 0.164], ["O", "1a", 0.9394, 0.7704, 0.6047]], "relaxed_in": "r²SCAN+U (U = 1.7 eV on Mn and 2.5 eV on Fe)", "starting_structure": "a calculated one from the Alexandria database"}, "values": {"filled_shells": {"Mn 3d": {"electrons_per_atom": 5.1, "centre_eV": -2.72, "lower_mark_eV": -6.1, "upper_mark_eV": -0.4}, "Fe 3d": {"electrons_per_atom": 5.6, "centre_eV": -7.05, "lower_mark_eV": -9.2, "upper_mark_eV": -3.2}, "Sn 5s": {"electrons_per_atom": 0.7, "centre_eV": -9.54, "lower_mark_eV": -11.5, "upper_mark_eV": -5.0}, "Sn 5p": {"electrons_per_atom": 0.9, "centre_eV": -7.29, "lower_mark_eV": -10.4, "upper_mark_eV": -4.1}, "P 3p": {"electrons_per_atom": 1.1, "centre_eV": -6.54, "lower_mark_eV": -8.8, "upper_mark_eV": -3.6}, "O 2p": {"electrons_per_atom": 5.1, "centre_eV": -4.43, "lower_mark_eV": -8.3, "upper_mark_eV": -1.9}}, "shares_within_0.3_eV_of_the_valence_band_top_percent": {"Mn 3d": 57, "O 2p": 35, "P 3p": 1, "Fe 3d": 1, "the rest": 5}, "shares_within_0.3_eV_of_the_conduction_band_bottom_percent": {"Mn 3d": 56, "O 2p": 35, "P 3p": 1, "the rest": 7}, "shares_of_the_highest_filled_state_percent": {"Mn 3d": 53, "O 2p": 42, "P 3p": 1, "the rest": 4}, "shares_of_the_lowest_empty_state_percent": {"Mn 3d": 56, "O 2p": 33, "P 3p": 1, "Sn 5s": 1, "Sn 5p": 1, "the rest": 8}, "other_spins_edge_below_the_valence_band_top_eV": 1.56, "other_spins_edge_above_the_conduction_band_bottom_eV": 1.35, "top_and_bottom_have_opposite_spins": false}, "ground_state": {"method": "r²SCAN+U", "program": "our DFT code", "energy_above_hull_meV_per_atom": 97, "magnetic_order": "ferrimagnetic"}, "notes_on_the_results": {"notes": ["What a shell has below the lowest energy that is counted, as in the 2s bands of N, O and F, is left out, so its count can be short. That limit may run through a band here, so the marks and centres of Sn 5p may depend on it.", "The remaining notes are on the crystal's structure and ground state.", "The crystal's relaxation began in space group R3 with 36 atoms in the primitive cell, and didn't keep that symmetry.", "The electrons with a U may settle in several states, and this is the lowest that a search found in this cell."]}, "run_times": {"this_property": ["Our DFT code, r²SCAN+U single point with density of states (36 atoms, 4×4×4 k-mesh, 8×8×8 k-mesh for the density of states, spin-polarised): 11 min on 16 vCPUs (AMD EPYC)."]}}